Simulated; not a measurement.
{"formula": "UO3", "space_group": "Pm-3m", "property": "Seebeck coefficient against doping and temperature", "of": {"carriers": "holes"}, "method": {"name": "Boltzmann equation at a constant relaxation time, on r²SCAN's bands with spin–orbit coupling", "program": "The DFT code and BoltzTraP2 26.3.1", "known_error": "In our tests on 18 doped crystals with gaps under 1 eV in r²SCAN, it missed 76 measured coefficients by 24 μV/K in the median, and nine in ten by under 100."}, "notes": ["BoltzTraP2 interpolated the bands from 48 k-points that symmetry leaves distinct, and misses further points near the edges by about 1 meV.", "Each mass is that of one parabolic band with as many holes and the same conductivity or Seebeck coefficient. Those are of the holes alone, and count the undoped crystal's own among them.", "While one sign of carrier conducts, the coefficient depends on how the relaxation time changes with energy, and not on its length. The second set of values has scattering in proportion to the density of states, which in doped crystals missed measurements by more, nearly always falling short, and sometimes had the wrong sign.", "The highest power factor is sought among the dopings of 10¹⁷ to 10²¹ per cm³ that give the coefficient the carriers' own sign, and leave the Fermi level within 0.5 eV of the gap.", "Doping only moves the Fermi level in the static crystal's bands, which is crude at 10²¹ per cm³. Phonon drag and polarons are left out, and whether the crystal can be so doped or so heated isn't calculated.", "The remaining notes are on the crystal's structure and ground state.", "A real form can lie above another if it is made at high pressure or temperature. DFT can also misrank two forms, as r²SCAN puts rutile above anatase, and hcp Co above bcc.", "Where empty 5f levels set the gap, that in r²SCAN can be far narrower than a hybrid functional's, and we haven't tested it against measurement.", "With spin–orbit coupling a gap in r²SCAN is usually too narrow, so it needn't be nearer the real one than the gap without."], "caution": "Some of these results are doubtful; see the notes after them.", "values": {"net_doping_per_cm3": [1e+18, 1e+19, 1e+20, 1e+21], "seebeck_coefficient_microvolt_per_K": {"300 K": [519, 323, 144, 38], "600 K": [611, 413, 222, 74], "900 K": [578, 465, 273, 107]}, "seebeck_coefficient_with_scattering_by_density_of_states_microvolt_per_K": {"300 K": [468, 274, 106, 20], "600 K": [560, 363, 176, 42], "900 K": [571, 414, 222, 64]}, "conductivity_over_relaxation_time_1e18_per_ohm_m_s": {"300 K": [0.036, 0.36, 3.5, 32], "600 K": [0.035, 0.35, 3.4, 32], "900 K": [0.052, 0.34, 3.3, 31]}, "undoped_seebeck_coefficient_microvolt_per_K": {"600 K": 711, "900 K": 529}, "undoped_seebeck_coefficient_with_scattering_by_density_of_states_microvolt_per_K": {"600 K": 870, "900 K": 605}, "undoped_conductivity_over_relaxation_time_1e18_per_ohm_m_s": {"600 K": 0.00063, "900 K": 0.032}, "undoped_carriers_of_each_sign_per_cm3": {"600 K": 1.6e+16, "900 K": 8.5e+17}, "fermi_level_below_the_valence_band_top_eV": {"300 K": [-0.09, -0.03, 0.05, 0.28], "600 K": [-0.24, -0.12, 0.02, 0.27], "900 K": [-0.38, -0.23, -0.04, 0.25]}, "conductivity_mass_in_electron_masses": {"300 K": [0.78, 0.79, 0.8, 0.87], "600 K": [0.81, 0.81, 0.82, 0.89], "900 K": [0.84, 0.84, 0.84, 0.91]}, "seebeck_mass_in_electron_masses": {"300 K": [1.2, 1.2, 1.2, 1.3], "600 K": [1.2, 1.2, 1.3, 1.3], "900 K": [1.3, 1.3, 1.3, 1.3]}, "highest_power_factor_over_relaxation_time_1e10_W_per_m_K2_s": {"300 K": 7.4, "600 K": 20, "900 K": 36}, "doping_at_that_power_factor_per_cm3": {"300 K": 1e+20, "600 K": 3e+20, "900 K": 6e+20}, "seebeck_coefficient_at_that_power_factor_microvolt_per_K": {"300 K": 129, "600 K": 136, "900 K": 137}, "gap_of_these_bands_eV": 1.0}, "structure": {"cell": {"a": 4.14}, "sites": [["U", "1a", 0, 0, 0], ["O", "3d", 0.5, 0, 0]], "relaxed_in": "r²SCAN", "starting_structure": "a measured one from the Crystallography Open Database"}, "ground_state": {"method": "r²SCAN", "program": "dft", "energy_above_hull_meV_per_atom": 19, "magnetic_order": "none"}, "notes_on_the_results": {"notes": ["The undoped crystal's own electrons and holes change the coefficient by 10 μV/K or more up to 10¹⁸ per cm³ at 900 K, and the second set's often at heavier doping and lower temperature too. Those values hang on the gap, and on giving electrons and holes the same relaxation time. r²SCAN usually makes a gap too narrow. HSE06 gives these bands a gap of 2.39 eV.", "The bands have a gap of 1.00 eV, against a gap of 1.84 eV without spin–orbit coupling. r²SCAN puts empty f bands too low and filled ones too high, so these results would be unreliable if the narrow f bands of U lay near a band edge, which this calculation doesn't tell.", "Within 0.3 eV of their top, the valence bands have maxima at Γ (one valley, shared by 2 bands).", "The undoped values hang on the gap, and the coefficient above all on the assumption that electrons and holes have the same relaxation time. At 600 K they hold only for a perfect crystal, since a real one's defects can outnumber so few carriers. At 600 K the coefficient can be tens of μV/K off, since the sums count no state over 18 kT from the Fermi level. At 300 K the gap is too wide for the sums to give them.", "The remaining notes are on the crystal's structure and ground state.", "The crystal lies 19 meV per atom above another structure of this formula, one from our own calculations in space group I4/mmm."]}, "run_times": {"this_property": ["r²SCAN+SOC single point with band energies, 2 runs (4 atoms, 128 k-points): 13 s (bands at 35 k-points) and 15 s (bands at 53 k-points) on 4 vCPUs (Intel Xeon).", "BoltzTraP2, band interpolation and Boltzmann transport (4 atoms, 7 bands, 48 irreducible k-points): 6 s on 4 vCPUs (AMD EPYC).", "BoltzTraP2, band interpolation and search for valleys (4 atoms, 7 bands, 48 irreducible k-points): 3 s on 4 vCPUs (AMD EPYC).", "Together these used 2.5 vCPU-minutes."]}}